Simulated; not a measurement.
{"formula": "EuNi9Ge4", "space_group": "I4/mcm", "property": "Mössbauer parameters", "of": {"nucleus": "151Eu"}, "method": {"name": "r²SCAN", "program": "dft", "known_error": "In our tests its isomer shifts missed 26 measured ones by 1.3 mm/s on average, of a range of 14."}, "notes": ["The parameters are for atoms at rest. Velocities are for the γ ray of 21.54 keV. The coupling is eQVzz, for the ground level's tabulated quadrupole moment Q of +903 mb (Stone, IAEA, INDC(NDS)-0833, 2021).", "The isomer shift is against EuF₃, from the density at the nucleus by a straight line that is fitted to the measured shifts of 26 sites. It spreads the shifts of Eu(II) about half as widely again as they are measured. For Eu(III) it has held only in oxides and a fluoride. Beside Cl and Br, r²SCAN left that ion partly divalent, and its shift 4 mm/s too low. We haven't compared this nucleus's calculated couplings with measured ones.", "Spin–orbit coupling is left out, which can move the gradients at and beside Eu. In our tests it moved some heavy elements' by next to nothing, and Bi's in Bi₂Se₃ by over half.", "The gradients are those of the magnetic state, whose order, uneven filling of the orbitals or slight distortion can give a site a gradient or an asymmetry that the structure's symmetry forbids.", "In a metal, Eu that is really trivalent or of intermediate valence can come out too nearly divalent, with a shift that is several mm/s too low.", "The remaining notes are on the crystal's structure and ground state.", "r²SCAN puts Eu's filled 4f levels too high, which narrows the gap of a compound of divalent Eu or closes it, and its volume can be 5% too small. It also binds trivalent Eu too weakly, by about 0.6 eV for each Eu atom beyond its usual error, in our test against measurement.", "r²SCAN can choose the wrong magnetic order in a metal."], "caution": "Some of these results are doubtful; see the notes after them.", "structure": {"cell": {"a": 7.891, "c": 11.669}, "sites": [["Eu", "4a", 0, 0, 0.25], ["Ni", "4d", 0, 0.5, 0], ["Ni", "16k", 0.0675, 0.2044, 0], ["Ni", "16l", 0.1233, 0.6233, 0.3192], ["Ge", "16l", 0.1741, 0.6741, 0.1221]], "relaxed_in": "r²SCAN", "starting_structure": "a calculated one from the Materials Project"}, "values": {"sites": {"Eu": {"isomer_shift_mm_per_s": -8.4, "quadrupole_coupling_mm_per_s": 1.38, "Vzz_1e21_V_per_m2": 1.1, "asymmetry": 0, "Vzz_axis": "along c"}}}, "ground_state": {"method": "r²SCAN", "program": "dft", "energy_above_hull_meV_per_atom": 7, "magnetic_order": "antiferromagnetic"}, "notes_on_the_results": {"notes": ["At Eu, a coarser mesh of k-points changes the quadrupole coupling by 0.22 mm/s.", "No hyperfine field is given, since in our tests at Eu and Gd its contact part was 3 to 8 times the whole measured field."]}, "run_times": {"this_property": ["r²SCAN single point with electric field gradients, 3 runs (56 atoms, spin-polarised): from 2.8 min (72 k-points) to 7.3 min (150 k-points) on 16 vCPUs (AMD EPYC), summing to 14 min."]}}